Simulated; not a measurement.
{"material": "amorphous Ta₅₈Y₃₄Zr₈ oxide", "family": "amorphous high-κ oxides", "design": {"base": "Ta", "second": "Zr", "second_percent": 8, "third": "Y", "third_percent": 34, "fourth": null, "fourth_percent": 0, "nitrogen": 0}, "nominal_atomic_percent": {"O": 67.95, "Ta": 18.59, "Y": 10.9, "Zr": 2.56}, "method": "One cell of this glass, which learned potentials quenched from the melt and DFT then relaxed. One cell's values scatter about the glass's. Springs kept the hot anions from pairing. So fast a quench leaves more disorder than a real glass has, and the composition may really crystallise or unmix. VASP then calculated the cells in r²SCAN+rVV10 at one k-point, without spin. A cell counts as relaxed if no force is over 0.15 eV/Å. A learned potential proposes how the ions follow a strain or a field, and directions in which it slides are pinned. That can leave one cell's modulus a fifth too high. The moduli are Voigt's averages, an upper bound. Neighbours are counted within 1.32 times the cation's usual distance to its three nearest anions, and their means are over the cations. The mean bond length averages each kind of bond's median. The formation energy is from the elements' crystals and molecules, whose runs had their own cutoff and k-meshes, with no correction. The electrons' responses are plain r²SCAN's. The spectrum is of independent electrons on a finer mesh, with the empty bands raised by HSE06's shift. Tauc's line is fitted where α is 30,000 to 200,000 per cm, and no gap is given where it ends well below the cells' lowest transitions. The index is at 633 nm, from ε∞ in a finite field, with that spectrum's dispersion.", "check_against_measurements": {"summary": "Against measurements on dense films and bulk glasses of oxides and oxynitrides, this method's mean error, and its root-mean-square error in a change, were: density 1% low and 5% (45 cases); Young's modulus 18% low and 21% (29 cases); index 1% high and 3% (34 cases); dielectric constant κ 3% low and 37% (76 cases); Tauc gap 13% low and 23% (31 cases, and 1 with no value). Over amorphous materials of all sorts, they were 1% high and 2% for 50 bond lengths, and 1% high and 13% for 53 coordination numbers. No formation energy or thermal conductivity was compared.", "properties": {"density": {"bar": "met", "least_change_taken_as_resolved": "12%"}, "Young's modulus": {"bar": "missed, with an error in a change of 21% (23% among films), against a bar of 11% and 64% for predicting no change", "least_change_taken_as_resolved": "26%"}, "refractive index": {"bar": "missed, with an error in a change of 4.1% among films, against a bar of 3.5% and 19% for predicting no change", "least_change_taken_as_resolved": "7%"}, "dielectric constant κ": {"bar": "missed, with an error in a change of 37% (45% among films), against a bar of 15% and 90% for predicting no change", "least_change_taken_as_resolved": "57%"}, "Tauc gap": {"bar": "missed, with an error in a change of 23%, against a bar of 9% and 39% for predicting no change", "least_change_taken_as_resolved": "26%"}, "mean bond length": {"bar": "missed, with an error in a change of 2.7% among films, against a bar of 2% and 22% for predicting no change", "least_change_taken_as_resolved": "4%"}, "mean coordination number": {"bar": "missed, with an error in a change of 13% (15% among films), against a bar of 10% and 69% for predicting no change", "least_change_taken_as_resolved": "17%"}}}, "atoms_in_the_cell": {"O": 70, "Ta": 19, "Y": 11, "Zr": 3}, "density_g_per_cm3": 7.267, "youngs_modulus_gpa": 124.918, "mean_coordination": 6.364, "mean_bond_length_angstrom": 2.144, "formation_energy_ev_per_atom": -3.377, "bulk_modulus_gpa": 98.725, "shear_modulus_gpa": 48.451, "failures": [], "structure_from_the_learned_potential": {"cubic_cell_side_angstrom": 11.17, "positions_angstrom": {"O": [[10.847, 10.321, 2.896], [9.039, 3.21, 0.28], [7.908, 6.502, 4.387], [9.305, 4.883, 2.611], [2.155, 9.02, 9.975], [7.742, 1.046, 1.579], [0.36, 3.214, 7.186], [10.135, 7.686, 3.199], [1.071, 1.859, 4.302], [0.733, 4.045, 1.775], [7.279, 8.759, 5.79], [4.028, 4.392, 8.119], [5.218, 0.191, 8.658], [8.616, 7.031, 0.714], [6.256, 6.318, 8.223], [3.484, 5.348, 5.102], [3.523, 2.733, 3.078], [7.11, 4.208, 9.541], [3.978, 7.529, 8.247], [6.941, 8.956, 9.927], [0.71, 5.632, 4.776], [10.287, 0.11, 8.691], [7.136, 7.873, 2.459], [5.237, 9.444, 0.98], [2.642, 6.32, 10.378], [10.904, 8.466, 0.786], [10.486, 8.859, 9.489], [4.425, 0.317, 3.978], [7.154, 4.507, 6.634], [2.181, 9.668, 1.832], [5.736, 6.744, 0.069], [5.665, 3.672, 1.93], [6.719, 1.971, 3.842], [5.651, 9.334, 3.908], [1.437, 6.852, 2.068], [8.3, 10.624, 3.814], [7.767, 10.347, 7.779], [8.686, 6.92, 9.331], [2.365, 0.394, 9.409], [10.016, 9.382, 5.878], [5.454, 6.134, 3.305], [3.529, 4.427, 0.607], [4.853, 0.843, 1.142], [4.554, 9.729, 6.523], [7.124, 0.725, 5.989], [2.37, 10.793, 4.906], [5.524, 3.84, 4.939], [2.345, 1.551, 0.752], [3.343, 2.159, 6.12], [1.103, 8.228, 4.314], [8.546, 2.24, 7.643], [5.852, 2.382, 7.283], [7.655, 1.223, 9.764], [3.528, 7.935, 4.334], [9.192, 6.474, 6.755], [9.492, 4.547, 8.746], [0.907, 0.488, 7.051], [1.392, 3.855, 10.422], [10.264, 0.271, 0.293], [10.045, 1.874, 2.477], [1.35, 8.701, 7.482], [5.462, 7.0, 5.921], [8.274, 9.801, 0.99], [1.028, 6.18, 7.967], [4.56, 2.687, 10.289], [2.933, 5.255, 2.703], [10.534, 2.471, 9.439], [8.768, 3.276, 4.723], [0.074, 5.953, 10.7], [9.742, 0.807, 5.892]], "Ta": [[2.296, 7.478, 8.868], [6.337, 7.541, 4.34], [0.692, 8.697, 2.372], [8.768, 6.683, 2.666], [6.791, 0.887, 8.011], [8.081, 5.668, 7.966], [1.813, 5.258, 0.773], [2.934, 1.54, 4.496], [3.967, 2.453, 0.894], [2.254, 6.463, 4.052], [6.61, 8.28, 0.518], [8.357, 10.304, 5.68], [9.332, 0.029, 1.905], [7.17, 2.7, 5.511], [10.506, 1.601, 7.484], [4.645, 4.462, 3.323], [10.037, 7.361, 10.598], [8.531, 3.003, 9.698], [3.973, 9.715, 4.836]], "Y": [[0.136, 2.289, 0.44], [6.185, 11.13, 2.669], [5.98, 8.554, 7.812], [0.248, 10.887, 4.976], [3.762, 1.932, 8.327], [7.975, 3.047, 2.326], [11.051, 7.398, 6.17], [4.948, 5.075, 10.027], [8.77, 10.338, 9.982], [10.881, 3.621, 3.826], [3.298, 10.509, 0.171]], "Zr": [[5.081, 5.116, 6.623], [0.364, 4.432, 8.816], [0.949, 10.314, 8.68]]}}, "structure_relaxed_by_dft": {"cubic_cell_side_angstrom": 10.99, "positions_angstrom": {"O": [[10.546, 9.917, 2.478], [9.078, 2.948, 0.197], [7.821, 6.629, 4.381], [9.11, 5.085, 2.328], [2.156, 9.065, 9.608], [7.503, 1.378, 1.818], [0.923, 3.146, 7.459], [10.304, 7.534, 3.47], [0.955, 2.145, 4.428], [0.755, 3.817, 1.662], [6.845, 8.844, 5.406], [3.83, 4.489, 8.133], [4.926, 10.762, 7.961], [8.943, 7.577, 0.903], [6.189, 6.022, 8.191], [3.618, 4.933, 5.004], [3.485, 2.499, 3.325], [6.799, 3.866, 10.209], [4.0, 7.32, 8.27], [6.769, 8.672, 9.542], [0.804, 5.487, 4.704], [9.906, 0.162, 8.199], [7.005, 7.824, 2.389], [4.706, 8.913, 0.409], [2.588, 6.29, 10.309], [0.531, 8.285, 0.521], [10.305, 8.811, 9.283], [4.214, 0.216, 4.43], [7.357, 4.471, 6.524], [2.451, 9.399, 2.204], [6.147, 6.462, 0.271], [5.449, 3.151, 1.983], [8.226, 3.109, 3.806], [5.271, 9.231, 3.465], [1.475, 6.528, 2.107], [8.175, 10.536, 3.663], [7.51, 10.252, 7.454], [8.685, 6.682, 9.434], [1.587, 0.658, 9.504], [9.875, 9.416, 5.601], [5.821, 5.589, 3.178], [3.589, 4.05, 0.325], [4.703, 0.513, 1.55], [3.919, 8.967, 5.975], [6.776, 0.985, 5.662], [1.914, 10.632, 4.525], [5.783, 3.384, 4.967], [2.19, 1.317, 1.168], [3.275, 2.112, 6.345], [1.681, 8.006, 4.283], [8.213, 2.158, 7.551], [5.554, 2.664, 7.621], [7.186, 1.107, 9.509], [3.951, 7.326, 3.809], [9.018, 6.927, 6.734], [9.083, 4.417, 8.564], [0.782, 0.597, 6.699], [1.48, 3.626, 10.128], [9.795, 0.237, 0.088], [10.14, 1.517, 2.488], [1.345, 8.548, 7.256], [5.529, 6.625, 5.823], [7.66, 9.878, 0.825], [0.852, 6.177, 7.968], [4.093, 1.601, 10.258], [3.135, 4.947, 2.512], [10.242, 2.436, 9.113], [9.748, 3.353, 5.905], [0.085, 5.678, 10.671], [9.252, 1.014, 5.62]], "Ta": [[2.245, 7.438, 8.695], [5.985, 7.442, 4.125], [0.812, 8.472, 2.338], [8.71, 6.846, 2.771], [6.285, 0.97, 7.708], [8.045, 5.849, 7.825], [1.902, 4.985, 0.744], [2.73, 1.469, 4.752], [3.894, 2.133, 1.042], [2.391, 6.11, 3.884], [6.409, 8.302, 0.403], [8.19, 10.202, 5.62], [8.913, 0.129, 1.763], [7.843, 2.805, 5.599], [10.394, 1.848, 7.198], [4.743, 4.111, 3.527], [10.121, 7.323, 10.488], [8.186, 2.826, 9.534], [3.442, 9.329, 4.28]], "Y": [[0.256, 1.944, 0.243], [6.024, 0.336, 3.248], [5.604, 8.59, 7.411], [10.85, 0.209, 4.294], [2.948, 2.397, 8.487], [7.569, 3.615, 1.605], [10.974, 7.399, 5.876], [4.814, 5.436, 9.937], [8.449, 10.17, 9.572], [10.529, 3.626, 3.652], [3.097, 10.365, 0.178]], "Zr": [[5.139, 4.719, 6.649], [0.207, 4.436, 8.808], [0.721, 10.234, 8.352]]}}, "run_times": ["melt and quench on the learned potential PET-MAD-S 1.6 (with VASP's single points, to correct its pressure), 6 runs (100 to 103 atoms): 3,858 to 5,654 s each on 4 vCPUs (AMD EPYC, Intel Xeon).", "r²SCAN+rVV10 relaxation in VASP, 6 runs (100 to 103 atoms): 362 to 1,692 s each on 16 vCPUs (AMD EPYC, Intel Xeon).", "r²SCAN response to a field in VASP, 4 runs (100 to 103 atoms): 1,050 to 1,926 s each on 16 vCPUs (AMD EPYC, Intel Xeon).", "r²SCAN+rVV10 force constants in VASP, 4 runs (100 to 103 atoms): 564 to 855 s each on 16 vCPUs (AMD EPYC, Intel Xeon).", "r²SCAN+rVV10 elastic constants in VASP, 5 runs (100 to 103 atoms): 796 to 1,437 s each on 16 vCPUs (AMD EPYC, Intel Xeon).", "HSE06 levels in VASP, 4 runs (100 to 103 atoms): 314 to 506 s each on 16 vCPUs (AMD EPYC, Intel Xeon).", "r²SCAN optical spectrum in VASP, 4 runs (100 to 103 atoms): 748 to 1,110 s each on 16 vCPUs (AMD EPYC, Intel Xeon).", "r²SCAN+rVV10 elastic constants in VASP, with no result: 1,263 s on 16 vCPUs (AMD EPYC)."]}